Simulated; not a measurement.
{"formula": "Sr2SnO4", "space_group": "I4/mmm", "property": "effective masses", "method": {"name": "r²SCAN without spin–orbit coupling or phonons, as the bare bands' conductivity masses, averaged over each edge's carriers at 300 K", "program": "The DFT code and BoltzTraP2 26.3.1", "known_error": "In our tests against HSE06 with spin–orbit coupling, r²SCAN's mean masses were 8% off for the electrons of 12 semiconductors and 13% off for the holes of nine, which were mostly too light."}, "notes": ["A carrier's mass is the harmonic mean over directions.", "The distance to the next band is the least at one k-point, among the states within 0.1 eV of the edge.", "Coordinates of k are in the reciprocal axes of the conventional cell.", "The remaining notes are on the crystal's structure and ground state.", "The gap in r²SCAN is typically 20 to 30% too narrow, by our tests."], "values": {"electron_mass_mₑ": 0.38, "electron_masses_by_direction_mₑ": {"in the ab plane": 0.36, "along c": 0.42}, "electron_density_of_states_mass_mₑ": 0.37, "effective_density_of_conduction_states_at_300_K_per_cm3": 5.6e+18, "conduction_bottom_at": "Γ", "distance_to_the_next_conduction_band_eV": 1.75, "hole_mass_mₑ": 1.6, "hole_masses_by_direction_mₑ": {"in the ab plane": 2.5, "along c": 0.96}, "hole_density_of_states_mass_mₑ": 3.3, "effective_density_of_valence_states_at_300_K_per_cm3": 1.5e+20, "valence_top_at": "zone-boundary point k = (0.5, 0.5, 0)", "distance_to_the_next_valence_band_eV": 0.26}, "structure": {"cell": {"a": 4.057, "c": 12.623}, "sites": [["Sr", "4e", 0, 0, 0.3537], ["Sn", "2a", 0, 0, 0], ["O", "4c", 0, 0.5, 0], ["O", "4e", 0, 0, 0.1633]], "relaxed_in": "r²SCAN", "starting_structure": "a calculated one from the Materials Project"}, "ground_state": {"method": "r²SCAN", "program": "dft", "energy_above_hull_meV_per_atom": 6, "magnetic_order": "none"}, "notes_on_the_results": {"notes": ["The remaining notes are on the crystal's structure and ground state.", "The crystal lies 6 meV per atom above another structure of this formula, one from the Materials Project in space group P4_2/ncm."]}, "run_times": {"this_property": ["r²SCAN single point with band energies, 6 runs (7 atoms, 100 k-points): from 5 s (bands at 49 k-points) to 17 s (bands at 320 k-points) on 4 vCPUs (Intel Xeon), summing to 66 s.", "BoltzTraP2, band interpolation and Boltzmann transport (7 atoms, 4 bands, 483 irreducible k-points): 25 s on 4 vCPUs (AMD EPYC).", "Together these used 6.1 vCPU-minutes."]}}